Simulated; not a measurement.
{"formula": "GaGeO3", "space_group": "P-31m", "property": "self-trapping of a carrier as a small polaron", "of": {"carrier": "hole"}, "method": {"name": "r²SCAN supercell at one k-point, searched from several distortions in PBEsol, with the carrier's self-interaction avoided by taking its energy from an orbital of the distorted, neutral cell and its forces from a run with a twentieth of it, and corrected for the cell's size", "program": "VASP 6.6.1, with our DFT code for the permittivities, and pydefect 0.10.1 for the correction", "known_error": "In 34 cases in oxides and halides, of which only three were free holes, it agreed with measurement on whether a carrier traps itself."}, "notes": ["The remaining notes are on the crystal's structure and ground state.", "The gap in r²SCAN is typically 20 to 30% too narrow, by our tests."], "caution": "Some of these results are doubtful; see the notes after them.", "values": {"trapping_energy_eV": null}, "structure": {"cell": {"a": 4.956, "c": 5.845}, "sites": [["Ga", "2c", "1/3", "2/3", 0], ["Ge", "2e", 0, 0, 0.2933], ["O", "6k", 0.3378, 0, 0.1868]], "relaxed_in": "r²SCAN", "starting_structure": "a calculated one from the Alexandria database"}, "ground_state": {"method": "r²SCAN", "program": "our DFT code", "energy_above_hull_meV_per_atom": 44, "magnetic_order": "none"}, "notes_on_the_results": {"notes": ["The supercell has 80 atoms, and its images lie 9.9 Å apart. In that cell, at one mean-value k-point, away from Γ, VASP relaxed five starting distortions with PBEsol, and then with r²SCAN the two lowest that stayed localised. In r²SCAN, at that k-point, the undistorted cell's highest filled orbital is 75% on O, 19% on Ge and 6% on Ga, counting only what lies within spheres about the atoms. The hole's level is the energy of the highest filled orbital of the distorted, neutral cell.", "The numbers below aren't settled, and the hole may not be trapped at all, since it is spread over many atoms, and bound only by the correction for the cell's size.", "The hole traps itself, and gains 0.25 eV over a free one at the valence-band top. Its level lies 1.07 eV above that edge, and the distortion costs 0.82 eV of that.", "14% of its orbital is on one Ge, with 14% on another Ge and 48% in all on six O nearby. The first Ge's 3 bonds to O, of 1.80 Å, shorten by 0.03 Å, and its bond to Ge, of 2.40 Å, lengthens by 0.17 Å.", "These energies already include pydefect's correction for the cell's small size, mostly for the ions' polarisation beyond it. It lowers the hole's energy by 0.31 eV and deepens its level by 0.59 eV, but those parts depend on the supercell, and only the totals belong to the crystal. The correction uses a high-frequency permittivity of 3.6 to 3.9 by axis, and a static permittivity of 8.2 to 11.0 by axis.", "Other starting structures left the hole on a pair of O that were 2.76 Å apart, 0.17 eV higher.", "Hopping barrier: not settled, since at a hop's midpoint the carrier spreads too far for this cell to show whether it is still bound."]}, "run_times": {"this_property": ["Our DFT code, r²SCAN single point (10 atoms, 81 k-points): 6 s on 4 vCPUs (Intel Xeon Platinum 8259CL).", "Our DFT code, r²SCAN DFPT Γ-point phonons, permittivity and Born charges with their ground state (10 atoms, 81 k-points, further k-points of its own for the field's response): 43 s on 4 vCPUs (AMD EPYC 9R45).", "pydefect, finite-size charge corrections, 6 runs: 2 to 5 s each on 4 vCPUs (AMD EPYC), summing to 22 s."]}}